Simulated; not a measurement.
{"series": "Responses to fields and strains: AlN with n Sc on cation sites, in a cell of 48 formula units, as a film at +1% strain", "what_changes": "the number n", "about": "These values are gathered from the members' own records, and the series may have further members that aren't given here. A pair of members is compared in the methods that have both. The methods disagree on it if two put it in opposite orders, each by more than any stated margin, and it's otherwise too close to tell if one is within that margin. Signs are counted likewise. A percentage is null where the mean size is within the margin. Agreement between methods doesn't show that they're right.", "quantities": [{"quantity": "the wurtzite phase's static permittivity along c", "methods_and_checks": ["DFT, for one domain at 0 K, from structures that the learned potential PET-MAD proposed. Each functional has its own relaxations. Against measurements, the static permittivity of stress-free cells in r²SCAN+rVV10 had errors of −35 to +15% (9 values) in AlN and its alloys."], "members": [{"member": "n = 0 (Al48N48)", "r²SCAN+rVV10": 9.34, "r²SCAN": 9.35, "PBEsol": 10.02, "LDA": 9.75}, {"member": "n = 4 (Al44Sc4N48)", "r²SCAN+rVV10": 10.29, "r²SCAN": 10.31, "PBEsol": 11.04, "LDA": 10.77}, {"member": "n = 8 (Al40Sc8N48)", "r²SCAN+rVV10": 11.4, "r²SCAN": 11.4, "PBEsol": 12.22, "LDA": 11.97}, {"member": "n = 12 (Al36Sc12N48)", "r²SCAN+rVV10": 12.62, "r²SCAN": 12.62, "PBEsol": 13.58, "LDA": 13.38}, {"member": "n = 13 (Al35Sc13N48)", "r²SCAN+rVV10": 12.75, "r²SCAN": 12.74, "PBEsol": 13.73, "LDA": 13.53}, {"member": "n = 16 (Al32Sc16N48)", "r²SCAN+rVV10": 13.83, "r²SCAN": 13.76, "PBEsol": 15.02, "LDA": 14.93}, {"member": "n = 20 (Al28Sc20N48)", "r²SCAN+rVV10": 15.52, "r²SCAN": 15.16, "PBEsol": 17.42, "LDA": 18.2}, {"member": "n = 24 (Al24Sc24N48)", "r²SCAN+rVV10": 21.55, "r²SCAN": 19.92}], "agreement": {"margin": 0.05, "all methods": {"on_each_member's_sign": {"agree": 8, "disagree": 0}, "on_each_pair's_order": {"agree": 28, "disagree": 0}}, "r²SCAN against r²SCAN+rVV10": {"on_each_member's_sign": {"agree": 8, "disagree": 0}, "on_each_pair's_order": {"agree": 28, "disagree": 0}, "mean_difference": -0.255, "mean_absolute_difference_as_percent_of_the_mean_size": 2.0, "mean_absolute_difference_in_changes_between_members_as_percent_of_their_mean_size": 11.4}, "PBEsol against r²SCAN+rVV10": {"on_each_member's_sign": {"agree": 7, "disagree": 0}, "on_each_pair's_order": {"agree": 21, "disagree": 0}, "mean_difference": 1.04, "mean_absolute_difference_as_percent_of_the_mean_size": 8.5, "mean_absolute_difference_in_changes_between_members_as_percent_of_their_mean_size": 17.4}, "LDA against r²SCAN+rVV10": {"on_each_member's_sign": {"agree": 7, "disagree": 0}, "on_each_pair's_order": {"agree": 21, "disagree": 0}, "mean_difference": 0.969, "mean_absolute_difference_as_percent_of_the_mean_size": 7.9, "mean_absolute_difference_in_changes_between_members_as_percent_of_their_mean_size": 30.6}}}, {"quantity": "the wurtzite phase's e33, in C/m²", "methods_and_checks": ["DFT, for one domain at 0 K, from structures that the learned potential PET-MAD proposed. Each functional has its own relaxations. Against measurements, the constants e of stress-free cells in r²SCAN+rVV10 had errors of −13 to +24% (14 values) in AlN and its alloys."], "members": [{"member": "n = 0 (Al48N48)", "r²SCAN+rVV10": 1.69, "r²SCAN": 1.65, "PBEsol": 1.78, "LDA": 1.84}, {"member": "n = 4 (Al44Sc4N48)", "r²SCAN+rVV10": 1.99, "r²SCAN": 1.92, "PBEsol": 2.08, "LDA": 2.16}, {"member": "n = 8 (Al40Sc8N48)", "r²SCAN+rVV10": 2.28, "r²SCAN": 2.2, "PBEsol": 2.39, "LDA": 2.5}, {"member": "n = 12 (Al36Sc12N48)", "r²SCAN+rVV10": 2.56, "r²SCAN": 2.48, "PBEsol": 2.72, "LDA": 2.87}, {"member": "n = 13 (Al35Sc13N48)", "r²SCAN+rVV10": 2.58, "r²SCAN": 2.49, "PBEsol": 2.75, "LDA": 2.89}, {"member": "n = 16 (Al32Sc16N48)", "r²SCAN+rVV10": 2.9, "r²SCAN": 2.79, "PBEsol": 3.13, "LDA": 3.32}, {"member": "n = 20 (Al28Sc20N48)", "r²SCAN+rVV10": 3.39, "r²SCAN": 3.2, "PBEsol": 3.8, "LDA": 4.19}, {"member": "n = 24 (Al24Sc24N48)", "r²SCAN+rVV10": 4.46, "r²SCAN": 4.17}], "agreement": {"margin": 0.015, "all methods": {"on_each_member's_sign": {"agree": 8, "disagree": 0}, "on_each_pair's_order": {"agree": 27, "disagree": 0, "too_close_to_tell": 1}}, "r²SCAN against r²SCAN+rVV10": {"on_each_member's_sign": {"agree": 8, "disagree": 0}, "on_each_pair's_order": {"agree": 27, "disagree": 0, "too_close_to_tell": 1}, "mean_difference": -0.119, "mean_absolute_difference_as_percent_of_the_mean_size": 4.3, "mean_absolute_difference_in_changes_between_members_as_percent_of_their_mean_size": 8.7}, "PBEsol against r²SCAN+rVV10": {"on_each_member's_sign": {"agree": 7, "disagree": 0}, "on_each_pair's_order": {"agree": 21, "disagree": 0}, "mean_difference": 0.18, "mean_absolute_difference_as_percent_of_the_mean_size": 7.2, "mean_absolute_difference_in_changes_between_members_as_percent_of_their_mean_size": 18.0}, "LDA against r²SCAN+rVV10": {"on_each_member's_sign": {"agree": 7, "disagree": 0}, "on_each_pair's_order": {"agree": 21, "disagree": 0}, "mean_difference": 0.34, "mean_absolute_difference_as_percent_of_the_mean_size": 13.7, "mean_absolute_difference_in_changes_between_members_as_percent_of_their_mean_size": 35.2}}}, {"quantity": "the wurtzite phase's d33 with its plane clamped, in pm/V", "methods_and_checks": ["DFT, for one domain at 0 K, from structures that the learned potential PET-MAD proposed. Each functional has its own relaxations. Against measurements, the constants d of stress-free cells in r²SCAN+rVV10 had errors of −22 to +28% (9 values) in AlN and its alloys."], "members": [{"member": "n = 0 (Al48N48)", "r²SCAN+rVV10": 4.78, "r²SCAN": 4.65, "PBEsol": 5.5, "LDA": 5.43}, {"member": "n = 4 (Al44Sc4N48)", "r²SCAN+rVV10": 6.57, "r²SCAN": 6.34, "PBEsol": 7.58, "LDA": 7.58}, {"member": "n = 8 (Al40Sc8N48)", "r²SCAN+rVV10": 8.82, "r²SCAN": 8.45, "PBEsol": 10.29, "LDA": 10.45}, {"member": "n = 12 (Al36Sc12N48)", "r²SCAN+rVV10": 11.45, "r²SCAN": 10.96, "PBEsol": 13.73, "LDA": 14.14}, {"member": "n = 13 (Al35Sc13N48)", "r²SCAN+rVV10": 11.95, "r²SCAN": 11.39, "PBEsol": 14.41, "LDA": 14.9}, {"member": "n = 16 (Al32Sc16N48)", "r²SCAN+rVV10": 15.72, "r²SCAN": 14.8, "PBEsol": 19.6, "LDA": 20.62}, {"member": "n = 20 (Al28Sc20N48)", "r²SCAN+rVV10": 23.62, "r²SCAN": 21.31, "PBEsol": 32.33, "LDA": 36.54}, {"member": "n = 24 (Al24Sc24N48)", "r²SCAN+rVV10": 38.12, "r²SCAN": 35.22}], "agreement": {"margin": 0.05, "all methods": {"on_each_member's_sign": {"agree": 8, "disagree": 0}, "on_each_pair's_order": {"agree": 28, "disagree": 0}}, "r²SCAN against r²SCAN+rVV10": {"on_each_member's_sign": {"agree": 8, "disagree": 0}, "on_each_pair's_order": {"agree": 28, "disagree": 0}, "mean_difference": -0.989, "mean_absolute_difference_as_percent_of_the_mean_size": 6.5, "mean_absolute_difference_in_changes_between_members_as_percent_of_their_mean_size": 9.3}, "PBEsol against r²SCAN+rVV10": {"on_each_member's_sign": {"agree": 7, "disagree": 0}, "on_each_pair's_order": {"agree": 21, "disagree": 0}, "mean_difference": 2.93, "mean_absolute_difference_as_percent_of_the_mean_size": 24.8, "mean_absolute_difference_in_changes_between_members_as_percent_of_their_mean_size": 39.4}, "LDA against r²SCAN+rVV10": {"on_each_member's_sign": {"agree": 7, "disagree": 0}, "on_each_pair's_order": {"agree": 21, "disagree": 0}, "mean_difference": 3.82, "mean_absolute_difference_as_percent_of_the_mean_size": 32.3, "mean_absolute_difference_in_changes_between_members_as_percent_of_their_mean_size": 58.9}}}, {"quantity": "the wurtzite phase's thickness coupling kt², in %", "methods_and_checks": ["DFT, for one domain at 0 K, from structures that the learned potential PET-MAD proposed. Each functional has its own relaxations. Against measurements, the coupling of stress-free cells in r²SCAN+rVV10 had errors of −4 to +94% (7 values) in AlN and its alloys."], "members": [{"member": "n = 0 (Al48N48)", "r²SCAN+rVV10": 8.9, "r²SCAN": 8.5, "PBEsol": 10.0, "LDA": 10.4}, {"member": "n = 4 (Al44Sc4N48)", "r²SCAN+rVV10": 12.5, "r²SCAN": 11.8, "PBEsol": 13.9, "LDA": 14.7}, {"member": "n = 8 (Al40Sc8N48)", "r²SCAN+rVV10": 16.6, "r²SCAN": 15.5, "PBEsol": 18.5, "LDA": 19.8}, {"member": "n = 12 (Al36Sc12N48)", "r²SCAN+rVV10": 20.8, "r²SCAN": 19.6, "PBEsol": 23.7, "LDA": 25.5}, {"member": "n = 13 (Al35Sc13N48)", "r²SCAN+rVV10": 21.4, "r²SCAN": 20.1, "PBEsol": 24.6, "LDA": 26.5}, {"member": "n = 16 (Al32Sc16N48)", "r²SCAN+rVV10": 27.1, "r²SCAN": 25.3, "PBEsol": 31.5, "LDA": 34.1}, {"member": "n = 20 (Al28Sc20N48)", "r²SCAN+rVV10": 36.9, "r²SCAN": 33.7, "PBEsol": 44.3, "LDA": 48.8}, {"member": "n = 24 (Al24Sc24N48)", "r²SCAN+rVV10": 47.1, "r²SCAN": 45.5}], "agreement": {"margin": 0.15, "all methods": {"on_each_member's_sign": {"agree": 8, "disagree": 0}, "on_each_pair's_order": {"agree": 28, "disagree": 0}}, "r²SCAN against r²SCAN+rVV10": {"on_each_member's_sign": {"agree": 8, "disagree": 0}, "on_each_pair's_order": {"agree": 28, "disagree": 0}, "mean_difference": -1.41, "mean_absolute_difference_as_percent_of_the_mean_size": 5.9, "mean_absolute_difference_in_changes_between_members_as_percent_of_their_mean_size": 6.3}, "PBEsol against r²SCAN+rVV10": {"on_each_member's_sign": {"agree": 7, "disagree": 0}, "on_each_pair's_order": {"agree": 21, "disagree": 0}, "mean_difference": 3.19, "mean_absolute_difference_as_percent_of_the_mean_size": 15.5, "mean_absolute_difference_in_changes_between_members_as_percent_of_their_mean_size": 22.2}, "LDA against r²SCAN+rVV10": {"on_each_member's_sign": {"agree": 7, "disagree": 0}, "on_each_pair's_order": {"agree": 21, "disagree": 0}, "mean_difference": 5.09, "mean_absolute_difference_as_percent_of_the_mean_size": 24.7, "mean_absolute_difference_in_changes_between_members_as_percent_of_their_mean_size": 36.2}}}, {"quantity": "the wurtzite phase's C33, in GPa", "methods_and_checks": ["DFT, for one domain at 0 K, from structures that the learned potential PET-MAD proposed. Each functional has its own relaxations. Against measurements, the stiffness of stress-free cells in r²SCAN+rVV10 had errors of −16 to +14% (19 values) in AlN and its alloys."], "members": [{"member": "n = 0 (Al48N48)", "r²SCAN+rVV10": 355.0, "r²SCAN": 355.0, "PBEsol": 325.0, "LDA": 340.0}, {"member": "n = 4 (Al44Sc4N48)", "r²SCAN+rVV10": 302.0, "r²SCAN": 303.0, "PBEsol": 275.0, "LDA": 285.0}, {"member": "n = 8 (Al40Sc8N48)", "r²SCAN+rVV10": 258.0, "r²SCAN": 260.0, "PBEsol": 233.0, "LDA": 240.0}, {"member": "n = 12 (Al36Sc12N48)", "r²SCAN+rVV10": 224.0, "r²SCAN": 226.0, "PBEsol": 198.0, "LDA": 203.0}, {"member": "n = 13 (Al35Sc13N48)", "r²SCAN+rVV10": 216.0, "r²SCAN": 219.0, "PBEsol": 191.0, "LDA": 194.0}, {"member": "n = 16 (Al32Sc16N48)", "r²SCAN+rVV10": 185.0, "r²SCAN": 188.0, "PBEsol": 160.0, "LDA": 161.0}, {"member": "n = 20 (Al28Sc20N48)", "r²SCAN+rVV10": 144.0, "r²SCAN": 150.0, "PBEsol": 117.0, "LDA": 115.0}, {"member": "n = 24 (Al24Sc24N48)", "r²SCAN+rVV10": 117.0, "r²SCAN": 119.0}], "agreement": {"margin": 1.5, "all methods": {"on_each_member's_sign": {"agree": 8, "disagree": 0}, "on_each_pair's_order": {"agree": 28, "disagree": 0}}, "r²SCAN against r²SCAN+rVV10": {"on_each_member's_sign": {"agree": 8, "disagree": 0}, "on_each_pair's_order": {"agree": 28, "disagree": 0}, "mean_difference": 2.38, "mean_absolute_difference_as_percent_of_the_mean_size": 1.1, "mean_absolute_difference_in_changes_between_members_as_percent_of_their_mean_size": 2.0}, "PBEsol against r²SCAN+rVV10": {"on_each_member's_sign": {"agree": 7, "disagree": 0}, "on_each_pair's_order": {"agree": 21, "disagree": 0}, "mean_difference": -26.4, "mean_absolute_difference_as_percent_of_the_mean_size": 11.0, "mean_absolute_difference_in_changes_between_members_as_percent_of_their_mean_size": 2.3}, "LDA against r²SCAN+rVV10": {"on_each_member's_sign": {"agree": 7, "disagree": 0}, "on_each_pair's_order": {"agree": 21, "disagree": 0}, "mean_difference": -20.9, "mean_absolute_difference_as_percent_of_the_mean_size": 8.7, "mean_absolute_difference_in_changes_between_members_as_percent_of_their_mean_size": 6.6}}}]}